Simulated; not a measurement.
{"formula": "C4H10Cl4HfSe2", "space_group": "P2_1", "property": "orbital make-up of the electronic states", "method": {"name": "r²SCAN+rVV10, with Löwdin's projections of the states", "program": "our DFT code", "known_error": "In our tests on 61 crystals, our DFT code and VASP agreed within 0.05 eV on a centre and 1 point on a share nine times in ten, but another choice of orbitals often changes a share by 10 to 60% of itself, and typically moves a centre by 0.1 eV, or by 0.3 for an early metal's d and 0.7 for a metal's p."}, "notes": ["Our DFT code projects the states on free atoms' orbitals, made orthogonal by Löwdin's method, and our own script averages over energy, so counts and shares are approximate.", "A shell's centre is the mean energy of the middle 80% of its filled states, over all its element's atoms, and its marks are the means around their 10% and 90% points. Its count includes its share of the bonds, so a formally empty shell has one too.", "Energies are from the valence-band top, and states are counted down to −12 eV, or −17 for Hf 5d, C 2p, Se 4p and Cl 3p. A shell may have gaps between its marks, so its centre is a mean and needn't be a level. Weight in a distant band can pull a mark far out, and the centre too.", "The shares of the highest filled and the lowest empty state are means over any states that are degenerate with them. Those within 0.3 eV can differ, since a flatter band nearby can outweigh that state.", "The rest of the states lies in shells that aren't named, such as most elements' outer s, or in no orbital, as between the atoms. Most metals' empty p shells aren't projected on, so their neighbours' counts and shares take in part of that weight.", "These states are calculated without spin–orbit coupling, which would split Hf 5d and Se 4p.", "The remaining notes are on the crystal's structure and ground state.", "In a crystal of molecules, the gap in r²SCAN+rVV10 was typically 35 to 45% narrower than by G₀W₀ in our tests."], "values": {"filled_shells": {"Hf 5d": {"electrons_per_atom": 2.5, "centre_eV": null, "lower_mark_eV": null, "upper_mark_eV": -1.4}, "C 2p": {"electrons_per_atom": 3.4, "centre_eV": null, "lower_mark_eV": null, "upper_mark_eV": -2.1}, "H 1s": {"electrons_per_atom": 0.7, "centre_eV": -5.21, "lower_mark_eV": -10.4, "upper_mark_eV": -2.2}, "Se 4p": {"electrons_per_atom": 4.0, "centre_eV": null, "lower_mark_eV": null, "upper_mark_eV": -0.2}, "Cl 3p": {"electrons_per_atom": 5.4, "centre_eV": -2.09, "lower_mark_eV": -3.4, "upper_mark_eV": -1.1}}, "shares_within_0.3_eV_of_the_valence_band_top_percent": {"Se 4p": 71, "Cl 3p": 16, "Hf 5d": 4, "H 1s": 4, "C 2p": 3, "the rest": 2}, "shares_within_0.3_eV_of_the_conduction_band_bottom_percent": {"Hf 5d": 69, "Cl 3p": 15, "Se 4p": 5, "C 2p": 4, "H 1s": 1, "the rest": 7}, "shares_of_the_highest_filled_state_percent": {"Se 4p": 74, "Cl 3p": 15, "H 1s": 3, "Hf 5d": 3, "C 2p": 2, "the rest": 2}, "shares_of_the_lowest_empty_state_percent": {"Hf 5d": 66, "Cl 3p": 13, "Se 4p": 6, "C 2p": 6, "H 1s": 1, "the rest": 7}}, "structure": {"cell": {"a": 7.407, "b": 11.528, "c": 8.067, "beta": 116.03}, "sites": [["Hf", "2a", 0.1816, -0.0008, 0.2578], ["C", "2a", 0.0253, 0.0882, 0.7456], ["C", "2a", 0.3083, 0.3542, 0.6537], ["C", "2a", 0.3994, 0.8813, 0.9517], ["C", "2a", 0.449, 0.0077, 0.9503], ["H", "2a", 0.0582, 0.1225, 0.6362], ["H", "2a", -0.0116, -0.0035, 0.7265], ["H", "2a", 0.0973, 0.6364, 0.2472], ["H", "2a", 0.2198, 0.3063, 0.7081], ["H", "2a", 0.2474, 0.8602, 0.8508], ["H", "2a", 0.2762, 0.4465, 0.6462], ["H", "2a", 0.2822, 0.3211, 0.5186], ["H", "2a", 0.4049, 0.5312, 0.9398], ["H", "2a", 0.4489, 0.0313, 0.819], ["H", "2a", 0.504, 0.8274, 0.9235], ["Se", "2a", 0.2584, 0.1136, 0.981], ["Se", "2a", 0.4096, 0.825, 0.1846], ["Cl", "2a", 0.0361, 0.6504, 0.7443], ["Cl", "2a", 0.0772, 0.3957, 0.9939], ["Cl", "2a", 0.1996, 0.8725, 0.4938], ["Cl", "2a", 0.4891, 0.0998, 0.442]], "relaxed_in": "r²SCAN+rVV10", "starting_structure": "a measured one from the Crystallography Open Database"}, "ground_state": {"method": "r²SCAN+rVV10", "program": "our DFT code", "energy_above_hull_meV_per_atom": 53, "magnetic_order": "none"}, "notes_on_the_results": {"notes": ["Part of Hf 5d lies far down, among the s bands, which pull its lower mark down to −13.1 eV, and can pull its centre too, which comes out at −3.63 eV, so neither is given as a value.", "Part of C 2p lies far down, among the s bands, which pull its lower mark down to −8.2 eV, and can pull its centre too, which comes out at −4.48 eV, so neither is given as a value.", "Part of Se 4p lies far down, among the s bands, which pull its lower mark down to −7.0 eV, and can pull its centre too, which comes out at −2.16 eV, so neither is given as a value."]}, "run_times": {"this_property": ["Our DFT code, r²SCAN+rVV10 single point with density of states (42 atoms, 48 k-points, 360-point k-mesh for the density of states): 2.7 min on 16 vCPUs (AMD EPYC)."]}}